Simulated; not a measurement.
{"material": "amorphous Si₀.₉Al₀.₁O₁.₉₅ on GaN", "family": "amorphous insulators on GaN and silicon carbide", "design": {"channel": "GaN", "host": "Si", "guest": "Al", "share": 0.1, "nitrogen": 0}, "what": "one cell of amorphous Si₀.₉Al₀.₁O₁.₉₅", "formula": "Al4O78Si36", "method": "Quenched from the melt with the learned potential PET-MAD, which also gave the vibrations, and relaxed with its cell in r²SCAN (our DFT code). The gap with vibrations is from one snapshot, so its difference from the gap at rest is noisy. A gap is at Γ. It passes over one filled level for every 20 anions, and up to as many empty ones that are spread over fewer than ten atoms. The optical permittivity is from r²SCAN in VASP.", "check_against_measurements": {"summary": "Barriers for holes were compared with 18 photoemission values from three groups, mostly of simple oxides on GaN. A change of insulator within one group's values was 0.63 eV off, against 1.03 eV for predicting no change, but among the metal oxides alone it was hardly better than predicting no change. Barriers for electrons failed the same check (1.6 eV off, no better than no change), and oxynitrides, the interface's own dipole and the other properties are unchecked.", "properties": {"barrier for holes": {"bar": "missed, with an error in a change of 0.63 eV, where 0.5 was allowed and predicting no change gives 1.03", "least_change_taken_as_resolved": "0.65 eV"}}, "failed": {"barrier for electrons": "an error in a change of 1.63 eV, against a bar of 0.50 and 1.60 for predicting no change"}}, "caveats": ["The hybrid's gaps of these glasses can miss those of real films by about 2 eV either way. Silica's is 9.9 eV against a measured 8.9 (Afanas'ev and Stesmans, 2000), and MgO's barriers on GaN are 2.3 eV for holes and 0.1 for electrons, against a measured 1.2 and 2.8 (Supardan and colleagues, 2019)."], "caution": "Some of these results are doubtful; see the notes after them.", "quench_ps": 13.8, "partly_crystallised": false, "density_g_cm3": 2.298, "optical_permittivity_zz": 2.185, "gap_ev": {"r2scan": 6.006, "hse06": 7.135, "dielectric_dependent_pbe0": 10.07, "dielectric_dependent_pbe0_with_vibrations": 9.767}, "cations": {"Al": {"anions_around": 4.0, "median_bond_angstrom": 1.748}, "Si": {"anions_around": 4.0, "median_bond_angstrom": 1.62}}, "largest_force_left_ev_angstrom": 0.052, "structure_from_learned_potential": {"lattice_angstrom": [[11.957, 0.0, 0.0], [0.0, 11.957, 0.0], [0.0, 0.0, 11.957]], "sites_fractional": [["O", 0.1273, 0.0274, 0.2136], ["O", 0.1054, 0.4128, 0.6279], ["O", 0.6567, 0.8107, 0.387], ["O", 0.3169, 0.4472, 0.9001], ["Si", 0.3641, 0.0036, 0.702], ["Si", 0.7379, 0.2265, 0.3594], ["Si", 0.7366, 0.7896, 0.4953], ["Si", 0.9444, 0.6488, 0.4032], ["O", 0.2039, 0.5924, 0.0269], ["O", 0.0954, 0.9335, 0.6007], ["O", 0.2612, 0.0595, 0.3874], ["Si", 0.6064, 0.0659, 0.7596], ["O", 0.4449, 0.1792, 0.424], ["O", 0.9747, 0.6819, 0.8837], ["Si", 0.9781, 0.4477, 0.6578], ["Si", 0.0373, 0.0518, 0.5674], ["Si", 0.5255, 0.7108, 0.5992], ["O", 0.9721, 0.5785, 0.6923], ["O", 0.2053, 0.6863, 0.3343], ["Si", 0.0106, 0.2919, 0.0384], ["O", 0.7423, 0.0362, 0.076], ["Si", 0.8484, 0.378, 0.8634], ["O", 0.4983, 0.9938, 0.7224], ["Si", 0.4098, 0.3931, 0.9922], ["O", 0.3504, 0.1231, 0.1962], ["O", 0.4179, 0.5167, 0.0531], ["Si", 0.1049, 0.51, 0.071], ["O", 0.5214, 0.3611, 0.9283], ["O", 0.6122, 0.7531, 0.1184], ["O", 0.2139, 0.2856, 0.2468], ["O", 0.4502, 0.4007, 0.4754], ["O", 0.1251, 0.8819, 0.3687], ["O", 0.0502, 0.0736, 0.4323], ["Si", 0.1003, 0.3575, 0.2534], ["O", 0.4759, 0.5876, 0.5804], ["O", 0.0362, 0.952, 0.0271], ["O", 0.1082, 0.7596, 0.7344], ["O", 0.4302, 0.3261, 0.2671], ["O", 0.7243, 0.3321, 0.8395], ["Si", 0.3373, 0.2554, 0.1963], ["Si", 0.0554, 0.6434, 0.7792], ["Si", 0.4873, 0.3039, 0.3886], ["O", 0.1516, 0.5525, 0.8073], ["Si", 0.7628, 0.9839, 0.9541], ["O", 0.4723, 0.7965, 0.5074], ["O", 0.3812, 0.7432, 0.0822], ["O", 0.7611, 0.8512, 0.9738], ["O", 0.0475, 0.3704, 0.3774], ["Si", 0.4884, 0.7768, 0.1624], ["O", 0.7589, 0.195, 0.2287], ["Si", 0.3247, 0.5746, 0.9699], ["Si", 0.6208, 0.2728, 0.903], ["Si", 0.6879, 0.7435, 0.0047], ["O", 0.1072, 0.1495, 0.6359], ["O", 0.8946, 0.3149, 0.9739], ["O", 0.101, 0.3901, 0.0024], ["O", 0.6618, 0.2275, 0.023], ["O", 0.6612, 0.718, 0.5842], ["Si", 0.1918, 0.6466, 0.4642], ["Al", 0.4598, 0.037, 0.2337], ["O", 0.2193, 0.7485, 0.5488], ["Si", 0.3833, 0.4913, 0.552], ["O", 0.9054, 0.4241, 0.5481], ["Si", 0.5219, 0.8337, 0.3874], ["O", 0.9882, 0.7227, 0.2978], ["O", 0.8368, 0.3137, 0.3812], ["O", 0.6914, 0.0843, 0.6556], ["O", 0.8497, 0.7207, 0.468], ["O", 0.2783, 0.5455, 0.4819], ["Si", 0.0078, 0.0518, 0.9398], ["O", 0.2012, 0.2859, 0.7646], ["O", 0.4863, 0.9561, 0.3509], ["O", 0.0454, 0.1674, 0.0029], ["Si", 0.475, 0.7476, 0.8536], ["Si", 0.3677, 0.8729, 0.0298], ["O", 0.9817, 0.5642, 0.062], ["O", 0.5696, 0.184, 0.8152], ["Al", 0.1777, 0.1405, 0.7773], ["O", 0.3513, 0.3001, 0.0671], ["O", 0.3086, 0.0843, 0.7923], ["O", 0.4933, 0.7547, 0.7225], ["O", 0.3318, 0.4401, 0.6642], ["O", 0.0819, 0.0494, 0.8308], ["Si", 0.8969, 0.606, 0.965], ["Si", 0.1133, 0.7737, 0.2886], ["Si", 0.1375, 0.9368, 0.1123], ["Al", 0.2318, 0.4341, 0.7707], ["Si", 0.682, 0.1446, 0.1296], ["Si", 0.1782, 0.8341, 0.6457], ["O", 0.7497, 0.1196, 0.4445], ["O", 0.9299, 0.3649, 0.7559], ["O", 0.5942, 0.7146, 0.9099], ["O", 0.4567, 0.9157, 0.1315], ["Si", 0.7772, 0.0473, 0.5569], ["O", 0.8433, 0.5087, 0.8896], ["O", 0.1362, 0.8107, 0.1614], ["Si", 0.9212, 0.4093, 0.4153], ["O", 0.8779, 0.0363, 0.9069], ["O", 0.3513, 0.0578, 0.5797], ["O", 0.7859, 0.6544, 0.0251], ["O", 0.6215, 0.2935, 0.3796], ["O", 0.0569, 0.6207, 0.4774], ["Al", 0.1716, 0.285, 0.6133], ["O", 0.0046, 0.3004, 0.1736], ["O", 0.7666, 0.9129, 0.5413], ["O", 0.4271, 0.8654, 0.9092], ["O", 0.127, 0.4812, 0.2014], ["Si", 0.1409, 0.0147, 0.3494], ["O", 0.2915, 0.8869, 0.6991], ["O", 0.8937, 0.5308, 0.3602], ["Si", 0.327, 0.1382, 0.4765], ["O", 0.2544, 0.941, 0.0394], ["O", 0.5694, 0.1126, 0.1884], ["O", 0.2593, 0.2499, 0.507], ["O", 0.9065, 0.0663, 0.5962], ["O", 0.4727, 0.7481, 0.2904], ["O", 0.3746, 0.6585, 0.878], ["O", 0.6678, 0.0013, 0.8608]]}, "structure_after_r2scan": {"lattice_angstrom": [[11.781, -0.03, 0.129], [-0.03, 12.019, -0.165], [0.129, -0.165, 12.082]], "sites_fractional": [["O", 0.125, 0.0234, 0.2201], ["O", 0.1022, 0.4072, 0.6177], ["O", 0.6589, 0.8108, 0.387], ["O", 0.3197, 0.4454, 0.9001], ["Si", 0.3659, 0.0062, 0.6975], ["Si", 0.7393, 0.2218, 0.3545], ["Si", 0.7376, 0.7949, 0.4943], ["Si", 0.9432, 0.6475, 0.4025], ["O", 0.2041, 0.5936, 0.0274], ["O", 0.0866, 0.9313, 0.6045], ["O", 0.2638, 0.0459, 0.3904], ["Si", 0.6089, 0.0609, 0.7594], ["O", 0.4426, 0.1759, 0.4099], ["O", 0.979, 0.6771, 0.8862], ["Si", 0.976, 0.4443, 0.6552], ["Si", 0.035, 0.0508, 0.5716], ["Si", 0.5241, 0.7154, 0.5971], ["O", 0.9732, 0.5744, 0.6935], ["O", 0.2085, 0.6881, 0.3318], ["Si", 0.0115, 0.2942, 0.042], ["O", 0.7145, 0.0295, 0.0661], ["Si", 0.8523, 0.3724, 0.8638], ["O", 0.4993, 0.9885, 0.7235], ["Si", 0.4076, 0.3905, 0.9938], ["O", 0.3433, 0.1227, 0.1972], ["O", 0.4163, 0.5143, 0.0551], ["Si", 0.1051, 0.5118, 0.0745], ["O", 0.5221, 0.3565, 0.9315], ["O", 0.6147, 0.7619, 0.115], ["O", 0.2063, 0.2871, 0.2437], ["O", 0.4493, 0.399, 0.4694], ["O", 0.1152, 0.8777, 0.3692], ["O", 0.051, 0.0715, 0.4387], ["Si", 0.0957, 0.3645, 0.2532], ["O", 0.4785, 0.5915, 0.5703], ["O", 0.0374, 0.9533, 0.0307], ["O", 0.1082, 0.7571, 0.7325], ["O", 0.4259, 0.3261, 0.2631], ["O", 0.7265, 0.3253, 0.8428], ["Si", 0.3315, 0.2543, 0.1936], ["Si", 0.0582, 0.6405, 0.7782], ["Si", 0.4852, 0.3022, 0.3801], ["O", 0.1567, 0.5523, 0.8032], ["Si", 0.7621, 0.981, 0.949], ["O", 0.4721, 0.8014, 0.5087], ["O", 0.3834, 0.7463, 0.0851], ["O", 0.7694, 0.8497, 0.9677], ["O", 0.0453, 0.3777, 0.378], ["Si", 0.4901, 0.7834, 0.1648], ["O", 0.7642, 0.1813, 0.2262], ["Si", 0.3274, 0.573, 0.972], ["Si", 0.6234, 0.2679, 0.9104], ["Si", 0.6913, 0.746, 0.0014], ["O", 0.1079, 0.1466, 0.6403], ["O", 0.9008, 0.307, 0.9678], ["O", 0.1034, 0.3912, 0.0057], ["O", 0.665, 0.2322, 0.0307], ["O", 0.6616, 0.7262, 0.5842], ["Si", 0.193, 0.6489, 0.4598], ["Al", 0.4553, 0.0438, 0.2437], ["O", 0.2179, 0.7525, 0.5442], ["Si", 0.3845, 0.4942, 0.5457], ["O", 0.897, 0.423, 0.55], ["Si", 0.5229, 0.8368, 0.3887], ["O", 0.9881, 0.7119, 0.2935], ["O", 0.8365, 0.3118, 0.3775], ["O", 0.6844, 0.0924, 0.6509], ["O", 0.853, 0.727, 0.4683], ["O", 0.2791, 0.5483, 0.4789], ["Si", 0.0119, 0.056, 0.9506], ["O", 0.2022, 0.2905, 0.7604], ["O", 0.4906, 0.9584, 0.3523], ["O", 0.0516, 0.1681, 0.0194], ["Si", 0.4778, 0.7469, 0.8541], ["Si", 0.3713, 0.8742, 0.0345], ["O", 0.9811, 0.566, 0.066], ["O", 0.5719, 0.1716, 0.8305], ["Al", 0.1785, 0.1457, 0.778], ["O", 0.3465, 0.2977, 0.0658], ["O", 0.3117, 0.092, 0.7859], ["O", 0.4887, 0.752, 0.7228], ["O", 0.3355, 0.445, 0.659], ["O", 0.0843, 0.0579, 0.8393], ["Si", 0.8997, 0.6035, 0.9678], ["Si", 0.1121, 0.7696, 0.2865], ["Si", 0.1365, 0.9349, 0.1161], ["Al", 0.2399, 0.4355, 0.7697], ["Si", 0.6765, 0.1436, 0.1299], ["Si", 0.1742, 0.8349, 0.6442], ["O", 0.75, 0.1208, 0.4424], ["O", 0.9308, 0.3616, 0.7526], ["O", 0.5989, 0.7155, 0.9063], ["O", 0.4566, 0.9203, 0.1371], ["Si", 0.7744, 0.0532, 0.5544], ["O", 0.8482, 0.5016, 0.8964], ["O", 0.1346, 0.8094, 0.1617], ["Si", 0.9156, 0.4106, 0.4179], ["O", 0.8794, 0.0447, 0.9217], ["O", 0.3647, 0.059, 0.5761], ["O", 0.7857, 0.655, 0.0242], ["O", 0.6213, 0.2901, 0.3706], ["O", 0.0565, 0.6207, 0.4737], ["Al", 0.1703, 0.2819, 0.6124], ["O", 0.9952, 0.3135, 0.1746], ["O", 0.7662, 0.9196, 0.5379], ["O", 0.4307, 0.8644, 0.9134], ["O", 0.1281, 0.4859, 0.2029], ["Si", 0.1388, 0.0085, 0.3529], ["O", 0.2874, 0.8933, 0.6945], ["O", 0.8847, 0.5301, 0.3668], ["Si", 0.3294, 0.1319, 0.4743], ["O", 0.2556, 0.9401, 0.0433], ["O", 0.562, 0.1244, 0.1951], ["O", 0.2586, 0.2417, 0.5062], ["O", 0.9027, 0.0738, 0.5988], ["O", 0.4736, 0.7523, 0.2904], ["O", 0.3793, 0.6554, 0.8824], ["O", 0.6821, 0.9896, 0.8433]]}, "notes_on_the_results": {"known_limit": "Against 12 measured cases on GaN and SiC, ten of this method's conduction edges were within about 0.8 eV, as often high as low. MgO's was about 3 eV too low, and that of an oxide of Al and Ti 1.5 eV too high. So a change in the barrier for electrons between insulators was no better than predicting none. "}, "run_times": ["r²SCAN and HSE06 on the channel's crystal in our DFT code (4 atoms): 11 s on 16 vCPUs (Intel Xeon).", "melt, quench and vibrations of the glass with PET-MAD, 6 runs (118 atoms): 2,426 to 2,746 s each on 4 vCPUs (AMD EPYC).", "r²SCAN relaxation of the glass in our DFT code, 6 runs (118 atoms): 82 to 181 s each on 16 vCPUs (AMD EPYC, Intel Xeon).", "levels of the glass in our DFT code, once with HSE06 and twice with dielectric-dependent PBE0, 6 runs (118 atoms): 219 to 574 s each on 16 vCPUs (AMD EPYC, Intel Xeon).", "melt and quench of the insulator on the channel with PET-MAD, 10 runs (298 atoms): 605 to 1,744 s each on 16 vCPUs (AMD EPYC, Intel Xeon).", "r²SCAN relaxation of the stack in our DFT code, 10 runs (388 atoms): 229 to 1,072 s each on 16 vCPUs (AMD EPYC, Intel Xeon)."]}